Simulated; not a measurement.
{"formula": "BaSi(PO4)2", "space_group": "C2/m", "property": "point defect", "of": {"defect": "Si vacancy"}, "method": {"name": "HSE06 supercell at one k-point, with the atoms held where r²SCAN left them after a search in PBEsol, and corrected for its size", "program": "VASP 6.6.1, with our DFT code for the band gap and the permittivities, and pydefect 0.10.1 for the correction", "known_error": "This sort of defect wasn't checked systematically, but donors' levels deeper than 0.1 eV were 0.3 eV from measured ones on average, and anion vacancies' 0.5 eV; it binds localised holes less deeply than our study in r²SCAN, by up to 2 eV in the widest gaps."}, "notes": ["Charges from +4 to −4 were calculated, in a supercell of 96 atoms whose images lie 10.5 Å apart. There, at one mean-value k-point, away from Γ, VASP relaxed 63 defect structures with PBEsol, and then, with r²SCAN, the best at each charge that the defect held. A relaxation stops, often at its first step in the second functional, once it is predicted to gain under 4 meV more in the first or 8 meV in the second, and that gain is counted. One that runs out of steps may have up to 50 meV left. The size correction (after Kumagai and Oba) uses a static permittivity of 7.1 to 9.3 by axis.", "Each charge's spin was chosen at a k-point that splits degenerate levels, and in PBEsol unless another came close there, so a higher one may be the true one.", "The remaining notes are on the crystal's structure and ground state.", "The gap in r²SCAN is typically 20 to 30% too narrow, by our tests."], "caution": "Some of these results are doubtful; see the notes after them.", "structure": {"cell": {"a": 7.902, "b": 4.974, "c": 7.658, "beta": 94.73}, "sites": [["Ba", "2a", 0, 0, 0], ["Si", "2c", 0, 0, 0.5], ["P", "4i", 0.3658, 0, 0.6909], ["O", "4i", 0.2171, 0, 0.5524], ["O", "4i", 0.3203, 0, 0.8793], ["O", "8j", 0.0233, 0.2478, 0.3348]], "relaxed_in": "r²SCAN", "starting_structure": "a calculated one from the Open Quantum Materials Database"}, "values": {"host_band_gap_eV": 7.39, "stable_charges": [0, -1, -2, -3, -4], "further_charges_may_be_stable": true, "transition_levels": [{"charges": "0/-1", "above_valence_band_eV": null, "below_conduction_band_eV": null}, {"charges": "-1/-2", "above_valence_band_eV": 1.57, "below_conduction_band_eV": 5.83}, {"charges": "-2/-3", "above_valence_band_eV": 2.88, "below_conduction_band_eV": 4.51}, {"charges": "-3/-4", "above_valence_band_eV": 3.37, "below_conduction_band_eV": 4.03}]}, "ground_state": {"method": "r²SCAN", "program": "our DFT code", "energy_above_hull_meV_per_atom": 0, "magnetic_order": "none"}, "notes_on_the_results": {"notes": ["VASP then ran HSE06 on four of the defect's structures and on the perfect cell, with the atoms held. Those are the states that were stable in r²SCAN or might become so, and the hybrid hasn't tested any other charge. The valence-band top is the perfect cell's highest level, moved by r²SCAN's step from its k-point to the true top, and the gap of 7.4 eV is HSE06's by our DFT code.", "As the Fermi level rises through the gap, the defect's charge goes from 0 to −1, then −2, then −3, then −4. (0/−1) isn't settled: at a charge of 0, a further hole may well be held like the one before it, but this method can't show by how much. (−1/−2) lies 1.57 eV above the valence-band top and 5.83 eV below the conduction-band bottom. (−2/−3) lies 2.88 eV above the valence-band top and 4.51 eV below the conduction-band bottom. (−3/−4) lies 3.37 eV above the valence-band top and 4.03 eV below the conduction-band bottom. It isn't known whether the defect can turn positive.", "Counting from the valence-band top, the study from r²SCAN's energies, in the same gap, has (0/−1) not settled; (−1/−2) not settled; (−2/−3) unsettled at 2.09 eV; (−3/−4) at 4.45 eV. That study's energy at a charge of −3 isn't plain r²SCAN's, whose self-interaction tends to spread a carrier. The trapped hole's energy is taken from its orbital, as calculated in the same structure without that carrier. Not all of that study's levels are settled.", "At a charge of −4, its 6 nearest O (at first 1.73 to 1.79 Å away) move by up to 0.5 Å outwards. At a charge of −3, with one unpaired electron and 81% of the atoms' spin on one O, its 6 nearest O (at first 1.73 to 1.79 Å away) move by up to 0.5 Å outwards. At a charge of −2, with two unpaired electrons and 79% of the atoms' spin on two O, its 6 nearest O (at first 1.73 to 1.79 Å away) move by up to 0.4 Å outwards. At a charge of −1, with three unpaired electrons and 59% of the atoms' spin on three O, its 6 nearest O (at first 1.73 to 1.79 Å away) move by up to 0.4 Å outwards and 0.1 Å inwards.", "At a charge of −1, HSE06 leaves a force of 1.1 eV/Å, net of any in the perfect cell, on an atom, so that state might gain up to some tenths of an eV by relaxing. With self-interaction taken out, the study in r²SCAN traps a hole 4.45 eV from the valence-band top, at a charge of −3. Methods can differ by half an eV or more on such a carrier, even on one structure.", "At a charge of 0 at least one starting structure didn't settle, or rearranged the whole cell, and is left out. At a charge of −2 or above, the vacancy's holes can bond the anions around it in many ways. So further starting structures brought those anions together, or moved one towards the empty site. The most promising new structures, if any, were also relaxed in r²SCAN, and count where it finds them clearly lower. A still lower one isn't ruled out.", "HSE06 often makes so wide a gap too narrow, by a few tenths of an eV or, in the widest, by over 2 eV, so levels may lie further from one edge or both than is given, and one just inside the true gap may be missed."]}, "run_times": {"this_property": ["Our DFT code, r²SCAN single point (12 atoms, 64 k-points): 7 s on 4 vCPUs (AMD EPYC).", "Our DFT code, HSE06 single point with band energies (12 atoms, 36 k-points, bands at 2 k-points): 30 s on 16 vCPUs (AMD EPYC).", "Our DFT code, r²SCAN single point with band energies (12 atoms, 147 k-points, bands at 4 k-points): 12 s on 4 vCPUs (AMD EPYC).", "Our DFT code, r²SCAN DFPT Γ-point phonons, permittivity and Born charges with their ground state (12 atoms, 64 k-points, further k-points of its own for the field's response): 18 s on 16 vCPUs (AMD EPYC).", "pydefect, finite-size charge corrections, 69 runs: 2 to 5 s each on 4 vCPUs, summing to 2.8 min.", "Its runs, timed or not, include those on the perfect crystal, and the semilocal search for the defect's structures."]}}